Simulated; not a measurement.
{"formula": "ZnGeP2", "space_group": "I-42d", "property": "the optical frequencies, with the atoms that move in each", "method": {"name": "lattice dynamics at Γ, starting from the crystal as relaxed in revTPSS", "program": "VASP 6.6.1", "run_in": "revTPSS", "as_run": ["VASP calculated the vibrations at Γ from displacements in revTPSS, for the relaxed crystal."], "in_general": "The harmonic frequencies at the zone centre of the primitive cell are calculated in the ground state's own method and magnetic order, for a metal or an insulator. They leave out the longitudinal shift, anharmonicity and the rest of the zone, so they can't show that a crystal is stable. Against 15 or more crystals' measurements, r²SCAN's and HSE06's highest frequency was typically 2 or 3% off, more if soft. Our DFT code gives the force constants, or VASP the forces on displaced atoms, from which our own scripts take them. The scripts impose the crystal's symmetry and the acoustic sum rule, and find the modes."}, "notes": ["VASP calculated the vibrations at Γ from displacements in revTPSS, for the relaxed crystal."], "structure": {"cell": {"a": 5.455, "c": 10.736}, "sites": [["Zn", "4a", 0, 0, 0], ["Ge", "4b", 0, 0, 0.5], ["P", "8d", 0.2541, 0.25, 0.125]], "relaxed_in": "revTPSS", "starting_structure": "a measured one from the Crystallography Open Database"}, "values": {"lowest_optical_vibration_at_Γ_in_cm⁻¹": 87, "highest_vibration_at_Γ_without_the_longitudinal_shift_in_cm⁻¹": 388}, "notes_on_the_results": {"notes": ["Optical vibrations at Γ in cm⁻¹, each with the element that has the largest share of its kinetic energy: 87 (×2, 61% Zn), 113 (48% Zn), 115 (65% Zn), 132 (×2, 53% Ge), 198 (×2, 54% Zn), 238 (65% Ge), 313 (100% P), 318 (100% P), 321 (×2, 80% P), 330 (74% P), 354 (100% P), 357 (×2, 71% P), 372 (×2, 74% P), 377 (85% P), 388 (81% P). In a polar crystal these are the transverse frequencies.", "Each element's frequency in cm⁻¹, if one of its atoms moved in every primitive cell, all in step, with the other atoms held, as a root mean square over sites and directions: Zn 170, Ge 218 and P 319. The root mean square of all the frequencies at Γ, with the three acoustic ones as zero, is 264 cm⁻¹."]}, "run_times": {"this_calculation": ["VASP, revTPSS forces in one displaced cell for Γ phonons, 7 runs (8 atoms, 147 k-points): 78 s to 2.4 min each on 16 vCPUs, summing to 13 min."]}}